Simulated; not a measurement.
{"property": "core-level binding energies and their shifts (XPS)", "surface": "Ru(0001), with a quarter layer of O in hcp hollows (2×2)", "species": "AlMe2Cl (chlorodimethylaluminium), adsorbed whole. Its Cl is bonded to 1 Ru of the surface; its Al is bonded to 1 O of the surface.", "structure_from": "r²SCAN+rVV10 in our DFT code relaxed it, after a search with a learned potential. It's the lowest structure found in which the adsorbate stays whole, and its reactions, which may lead lower, weren't searched for. In that functional it lies at -2.34 eV from the clean slab and the free adsorbate.", "series": ["Core levels after adsorption of the methylaluminium chlorides on Ru(0001), with a quarter layer of O in hcp hollows (2×2), changing the number of Cl", "Core levels after adsorption of compounds of Al on Ru(0001), with a quarter layer of O in hcp hollows (2×2), changing the ligands", "Core levels after adsorption of AlMe2Cl on metals with adsorbed O, changing the metal, with its usual cover of O", "Core levels after adsorption of AlMe2Cl on the metals, nitrides and oxides that meet in selective deposition, changing the surface", "Core levels after adsorption of AlMe2Cl on Ru(0001), changing how the surface is ended"], "slab": "The slab was cut from the bulk crystal, with 4 atomic layers. The lowest 2 are held at the bulk's places. Here its cell has 64 Ru, 4 O, Al, 2 C, 6 H and Cl in all, on 1.01 nm², which makes 0.99 of the added species per nm².", "definition": "A binding energy is the energy that takes one electron out of that atom's core shell, with the other electrons relaxed and the nuclei held, as in the main line of an X-ray photoelectron spectrum (XPS). It counts from the Fermi level. For a shift from a gas, the clean face's work function is added. A shift is this line less the other, so that a positive one is a higher binding energy. Its initial-state part is the change in the depth of the shell's Kohn–Sham level without a hole, and its final-state part is the rest, which is negative where the hole is better screened. Satellites, multiplets and vibrations are left out.", "method": "Plane-wave PAW DFT in VASP 6.6.1, in r²SCAN, RPBE and PBEsol, all on that one structure, with a cutoff of 450 eV, real-space projectors, Gaussian smearing of 0.15 eV, a shifted 3×3 mesh, and the Coulomb kernel cut off across the vacuum. The PAW files are Ru, O, Al_GW, C, H and Cl_GW. Each energy is the difference of two self-consistent total energies, with and without the hole (ΔSCF). The hole is spherical and has no spin, and the rest of the core is frozen. The runs have no spin. The electron goes to the Fermi level. Our own classical correction, for a charge and its mirror image with the calculated dipole, takes out the repulsion of the hole's periodic images. Charges are Bader's, from critic2, and count the hole's own. They're only a rough guide to a shift, since a hole makes its atom's basin swell, and the border between two atoms of one element moves easily. So a species' gain of Bader electrons overstates what the hole draws from the slab, most of all where its atom is bonded to the surface. A bond here is a distance within about 0.4 Å of the sum of two covalent radii.", "scale": "The calculation gives only differences, so each functional is made to match one measured line of each element, which no shift depends on: Al 2p3/2 at 72.7 eV from the Fermi level in aluminium (as given by Preobrajenski et al., 2021); Cl 2p3/2 at 207.39 eV in HCl gas (as given by Beach, 1985); C 1s at 290.84 eV in CH4 gas (as given by Wang and Chong, 2025); Ru 3d5/2 at 280 eV from the Fermi level in ruthenium (as given by the X-Ray Data Booklet); O 1s at 539.9 eV in H2O gas (as given by Ozaki et al., 2016).", "known_errors": "Our lab check was on faces of metals, clean and with atoms or small molecules. r²SCAN missed 19 measured shifts of the substrate's own top atoms by 0.07 eV on average, or 20% of their mean size (RPBE by 0.06 eV and PBEsol by 0.06 eV), and by 0.1 at most, and had the right sign in 15 of the 15 of 0.2 eV or more. It missed 34 binding energies by 0.20 eV on average, or 0.05% (RPBE by 0.26 eV and PBEsol by 0.27 eV), and by 0.7 at most. In a change of those from one species or surface to another it missed by 0.29 eV, or 23% of the changes' mean size. That met our own marks. It had no case like this one, with such a species on this sort of substrate, so these values' errors may be larger. The scale of Al is set in a metallic crystal, and carries over to other materials less well. On such scales r²SCAN's binding energies of gases were off from measurements by -0.1 to +0.1 eV for Sn, -1.2 to -0.3 eV for Ti, -1.1 to -0.3 eV for Cr, +0.3 to +0.4 eV for Fe and +0.2 to +0.9 eV for Co (at most 0.3%), and no other element was tested. A distance between such a line and another element's has that error too, and shifts between like compounds should be surer. On the molecules by which we chose the PAW files, r²SCAN's shifts differed on average from those of all-electron PySCF, whose whole core relaxes, by 0.15 eV for Al (6%; 6 molecules; 0.09 eV in the final-state part alone), 0.09 eV for Cl (3%; 7 molecules; 0.03 eV in the final-state part alone), 0.05 eV for C (1%; 10 molecules; 0.03 eV in the final-state part alone), 0.34 eV for Ru (5%; 3 molecules; 0.07 eV in the final-state part alone) and 0.03 eV for O (2%; 8 molecules; 0.05 eV in the final-state part alone). In tests on Al, Cu or Ru, a line moved by 0.02 eV on average and 0.07 at most with the holes twice as far apart, at the same coverage (6 holes, in PBEsol); by 0.01 eV on average and 0.02 at most with a finer k-mesh (6 holes, in PBEsol); by 0.04 eV on average and 0.14 at most with a cutoff of 600 eV and exact projectors (6 holes, in r²SCAN). At the top of a tall species the holes' distance moved one by 0.11 eV. No thicker slab of a metal was tested. No shift of a surface species from a free molecule was checked against measurements, and such a one also has the error of the face's vacuum level. The lines are for this coverage, and include the field of the species in the other cells. In three PBEsol tests outside metals, a quarter of the coverage moved a line by 0.14 to 0.37 eV, or 14 to 27% of the species' change to the vacuum level. A line also depends on its structure: bonds 0.02 Å shorter moved one molecule's Hf 4f by 0.22 eV.", "substrate": {"about": "Its own lines are of a hole in a supercell of 96 atoms of the bulk crystal, at the slab's calculated lattice. The scales' crystals have lattices of their own, so even a pure metal's line can differ a little from the one that sets its scale.", "binding_energy_eV": {"Ru 3d5/2": {"r²SCAN": 279.99, "RPBE": 280.0, "PBEsol": 279.99}}, "clean_face's_work_function_eV": {"r²SCAN": 5.21, "RPBE": 5.02, "PBEsol": 5.3}, "work_function_with_the_species_in_r²SCAN_eV": 5.26}, "lines": [{"line": "Al 2p3/2", "atom": "Al1", "which_is": "Al in AlMe2Cl, bonded to 2 C and Cl, and to O of the surface", "atoms_like_it_with_itself": 1, "bond_lengths_ang": {"C": [1.95, 1.95], "Cl": [2.34], "surface O": [1.84]}, "height_over_the_clean_face's_outermost_heavy_atom_ang": 1.8, "binding_energy_eV": {"r²SCAN": 72.87, "RPBE": 72.92, "PBEsol": 72.76}, "shifts": [{"from": "free AlMe2Cl's Al bonded to 2 C and Cl", "eV": {"r²SCAN": -2.37, "RPBE": -2.4, "PBEsol": -2.3}, "initial-state_part_in_r²SCAN_eV": -0.33, "final-state_part_in_r²SCAN_eV": -2.04}], "in_r²SCAN": {"bader_charge_without_and_with_the_hole_e": [2.32, 2.44], "species'_gain_of_bader_electrons_with_the_hole": 0.38, "correction_for_the_hole's_images_already_included_eV": -0.12}}, {"line": "Cl 2p3/2", "atom": "Cl2", "which_is": "Cl in AlMe2Cl, bonded to Al, and to Ru of the surface", "atoms_like_it_with_itself": 1, "bond_lengths_ang": {"Al": [2.34], "surface Ru": [2.45]}, "height_over_the_clean_face's_outermost_heavy_atom_ang": 1.3, "binding_energy_eV": {"r²SCAN": 198.41, "RPBE": 198.47, "PBEsol": 198.45}, "shifts": [{"from": "free AlMe2Cl's Cl bonded to Al", "eV": {"r²SCAN": -1.73, "RPBE": -1.8, "PBEsol": -1.62}, "initial-state_part_in_r²SCAN_eV": 1.07, "final-state_part_in_r²SCAN_eV": -2.8}], "in_r²SCAN": {"bader_charge_without_and_with_the_hole_e": [-0.68, -0.07], "species'_gain_of_bader_electrons_with_the_hole": 0.38, "correction_for_the_hole's_images_already_included_eV": -0.05}}, {"line": "C 1s", "atom": "C3", "which_is": "C in AlMe2Cl, bonded to 3 H and Al", "atoms_like_it_with_itself": 2, "bond_lengths_ang": {"H": [1.09, 1.09, 1.1], "Al": [1.95]}, "height_over_the_clean_face's_outermost_heavy_atom_ang": 2.6, "binding_energy_eV": {"r²SCAN": 282.78, "RPBE": 282.92, "PBEsol": 282.83}, "shifts": [{"from": "free AlMe2Cl's C bonded to 3 H and Al", "eV": {"r²SCAN": -1.91, "RPBE": -1.94, "PBEsol": -1.86}, "initial-state_part_in_r²SCAN_eV": -0.27, "final-state_part_in_r²SCAN_eV": -1.64}], "in_r²SCAN": {"bader_charge_without_and_with_the_hole_e": [-0.73, -1.38], "species'_gain_of_bader_electrons_with_the_hole": 0.26, "correction_for_the_hole's_images_already_included_eV": -0.25}}, {"line": "Ru 3d5/2", "atom": "Ru4", "which_is": "surface Ru bonded to 9 Ru, and to Cl of the species", "atoms_like_it_with_itself": 1, "bond_lengths_ang": {"Ru": "2.58 to 2.73", "species Cl": [2.45]}, "height_over_the_clean_face's_outermost_heavy_atom_ang": -1.2, "binding_energy_eV": {"r²SCAN": 279.67, "RPBE": 279.7, "PBEsol": 279.73}, "shifts": [{"from": "the substrate's own line", "eV": {"r²SCAN": -0.32, "RPBE": -0.29, "PBEsol": -0.26}, "initial-state_part_in_r²SCAN_eV": -0.29, "final-state_part_in_r²SCAN_eV": -0.03}], "in_r²SCAN": {"bader_charge_without_and_with_the_hole_e": [0.11, -0.18], "correction_for_the_hole's_images_already_included_eV": 0.0}}, {"line": "O 1s", "atom": "O5", "which_is": "surface O bonded to 3 Ru, and to Al of the species", "atoms_like_it_with_itself": 1, "bond_lengths_ang": {"Ru": [2.08, 2.08, 2.1], "species Al": [1.84]}, "height_over_the_clean_face's_outermost_heavy_atom_ang": 0.1, "binding_energy_eV": {"r²SCAN": 530.64, "RPBE": 530.69, "PBEsol": 530.92}, "in_r²SCAN": {"bader_charge_without_and_with_the_hole_e": [-1.19, -0.82], "correction_for_the_hole's_images_already_included_eV": -0.01}}], "agreement_of_the_functionals": {"shifts_whose_sign_they_agree_on": 4, "shifts_whose_sign_they_disagree_on": 0, "their_mean_span": "0.11 eV, or 7% of the shifts' mean size"}, "clean_face's_top_atoms'_binding_energies_in_r²SCAN_eV": ["O bonded to 3 Ru, 0.0 Å deep: 530.12", "Ru bonded to O and 9 Ru, 1.1 Å deep: 280.10", "Ru bonded to 9 Ru, 1.2 Å deep: 279.49", "Ru bonded to 12 Ru, 3.2 Å deep: 280.20"], "structure": {"about": "In Å, with z along the outward normal. The atoms with lines are numbered, and the rest of the species and the slab's nearest atoms follow.", "cell_ang": [[10.788, 0.0, 0.0], [-5.394, 9.343, 0.0], [0.0, 0.0, 22.0]], "atoms": ["Al1 0.00 0.00 0.00", "Cl2 1.96 1.13 -0.59", "C3 0.53 -1.70 0.78", "Ru4 2.08 1.19 -3.03", "O5 -0.56 -0.33 -1.73", "C -1.22 1.32 0.76", "H -1.23 2.25 0.19", "H -0.96 1.57 1.79", "H -2.25 0.93 0.78", "H -0.31 -2.40 0.82", "H 0.91 -1.59 1.80", "H 1.33 -2.19 0.20", "Ru 0.83 -1.19 -3.01", "Ru -0.61 1.30 -3.01", "Ru -2.02 -1.17 -2.98", "Ru 2.11 -0.37 -5.08", "Ru 0.73 2.00 -5.08", "Ru 3.47 1.99 -5.06", "Ru 3.37 -1.18 -2.99", "Ru 0.66 3.51 -2.99", "Ru 4.81 1.30 -2.98", "Ru 3.54 3.50 -2.98", "O 2.10 4.33 -1.87", "O 4.80 -0.36 -1.87", "Ru -0.59 -0.35 -5.12", "Ru -0.60 -3.45 -3.08", "Ru -3.29 1.20 -3.08", "Ru -1.86 3.49 -2.98", "Ru 2.10 -3.37 -2.98", "O -3.28 4.32 -1.86"]}, "run_times": ["the ground state of a slab in VASP, in PBEsol and then RPBE and then r²SCAN (78 atoms): 3,068 s on 16 vCPUs (AMD EPYC).", "a core hole of a slab in VASP, in PBEsol and then RPBE and then r²SCAN, 5 runs (78 atoms): 1,284 to 2,161 s each on 16 vCPUs (AMD EPYC, Intel Xeon)."]}